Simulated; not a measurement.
{"formula": "ScCu2", "space_group": "I4/mmm", "property": "relaxed structure and ground state", "method": {"name": "r²SCAN", "program": "dft", "in_general": "The crystal is relaxed with density functional theory in a plane-wave PAW code, using r²SCAN, a meta-GGA functional, with spin. DFT starts from a learned potential's guess (PET-MAD or PET-OMat) where that lies near the starting structure, and from the starting structure too where the guess goes far. A few collinear magnetic orders are tried wherever a moment survives, and the relaxation keeps the starting symmetry unless such an order lowers it. All this is at 0 K, for perfectly ordered crystals, without zero-point energy, spin–orbit coupling, a Hubbard U or long-range dispersion forces."}, "structure": {"cell": {"a": 3.269, "c": 8.327}, "sites": [["Sc", "2a", 0, 0, 0], ["Cu", "4e", 0, 0, 0.3253]], "relaxed_in": "r²SCAN", "starting_structure": "a calculated one from the Materials Project", "before_relaxation": {"space_group": "I4/mmm", "cell": {"a": 3.276, "c": 8.326}, "sites": [["Sc", "2a", 0, 0, 0], ["Cu", "4e", 0, 0, 0.3262]]}}, "values": {"volume_Å3_per_atom": 14.83, "density_g_per_cm3": 6.42, "formation_energy_eV_per_atom": -0.245, "cohesive_energy_eV_per_atom": 4.18, "band_gap_eV": 0.0, "magnetic_order": "none"}, "notes_on_the_results": {"notes": ["Relaxed ScCu₂: space group I4/mmm, 3 atoms in the primitive cell, 14.83 Å³ per atom, 6.42 g/cm³", "Neighbours: Sc has 10 Cu (2 at 2.71 and 8 at 2.73 Å) and 4 Sc at 3.27 Å. Cu has 5 Cu (4 at 2.63 and 1 at 2.91 Å) and 5 Sc (1 at 2.71 and 4 at 2.73 Å).", "Formation energy: −0.245 eV per atom, from hcp Sc (space group P6_3/mmc, ferromagnetic in r²SCAN, unlike the real metal; the moments lower it by about 40 meV per atom) and fcc Cu (space group Fm-3m).", "Cohesive energy: 4.18 eV per atom, from free atoms. The elements' own are Sc 4.03, Cu 3.89. The calculated values leave out spin–orbit coupling, which hardly changes the cohesive energy of this crystal. That estimate has only the changes in the elements' own cohesive energies.", "Magnetism: no moments. No lower state came from starting with parallel spins.", "Band gap (r²SCAN): none, so it is a metal. The density of states at the Fermi level, averaged over about 0.1 eV, is 0.36 per eV per atom."]}, "run_times": {"this_calculation": ["r²SCAN single point, 4 runs (3 atoms): from 3 s (200 k-points, spin-polarised) to 11 s (864 k-points, spin-polarised, light settings) on 4 vCPUs, summing to 21 s.", "r²SCAN relaxation, 2 runs (3 atoms): 5 s (864 k-points, 7 steps) and 15 s (4,800 k-points, 5 steps) on 4 vCPUs.", "r²SCAN single point with band energies (3 atoms, 972 k-points, bands at 387 k-points): 9 s on 4 vCPUs (Intel Xeon).", "Together these used 3.3 vCPU-minutes."]}}